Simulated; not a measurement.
{"formula": "Zn4TeSe3", "space_group": "R3m", "property": "point defect", "of": {"defect": "Al on Zn's site", "site": ["Zn", "3a", 0, 0, 0]}, "method": {"name": "r²SCAN+rVV10 supercell at one k-point, searched from several starting structures in PBEsol, corrected for its size, and set against HSE06's band edges", "program": "VASP 6.6.1, with our DFT code for the band edges and the permittivity, and pydefect 0.10.1 for the correction", "known_error": "Twenty donors' levels were 0.15 eV from measured ones on average, but the seven deeper than 0.1 eV were 0.4 off and the worst 1.4; formation energies were 0.5 eV off for Schottky and Frenkel pairs, nearly all in halides, and a like calculation of neutral oxygen vacancies was 0.8 eV off."}, "notes": ["Charges from +1 to −1 were calculated, in a supercell of 56 atoms whose images lie 10.8 Å apart. There, at one mean-value k-point, away from Γ, VASP relaxed twelve defect structures with PBEsol, and then, with r²SCAN+rVV10, the best at each charge that the defect held. A relaxation stops, often at its first step in the second functional, once it is predicted to gain under 4 meV more in the first or 8 meV in the second, and that gain is counted. One that runs out of steps may have up to 50 meV left. The size correction (after Kumagai and Oba) uses a static permittivity of 9.6 to 9.8 by axis. Of three sites it is on the one that is lowest at a charge of +1, by 0.02 and 0.04 eV in PBEsol. Its other charges were started only there, and on another site its levels may differ. Of the four sites that Zn has, only three were calculated.", "Only the nearest neighbours are listed, so longer bonds may be left out.", "The remaining notes are on the crystal's structure and ground state.", "Without spin–orbit coupling, a narrow gap in r²SCAN+rVV10 of a compound of Sb, Te, Hg or Tl can be too wide as well as too narrow.", "With spin–orbit coupling a gap in r²SCAN+rVV10 is usually too narrow, so it needn't be nearer the real one than the gap without."], "caution": "Some of these results are doubtful; see the notes after them.", "values": {"host_band_gap_eV": 1.52, "stable_charges": [1, 0], "transition_levels": [{"charges": "+1/0", "above_valence_band_eV": 1.5, "below_conduction_band_eV": 0.02, "kind": "shallow donor"}], "formation_energy_with_fermi_level_at_valence_band_top_eV": {"+1": -0.61, "0": 0.89}, "formation_energy_with_fermi_level_in_mid_gap_eV": 0.15, "growth_for_these_energies": {"favours_the_defect": "most", "chemical_potentials_from_elements_at_0_K_eV": {"Al": -0.1, "Zn": 0.0}, "in_equilibrium_with": ["the phases into which the crystal would decompose, in its place", "elemental Zn", "solid ZnTe from the Materials Project", "solid ZnAl₂Se₄ from the Materials Project"]}}, "structure": {"cell": {"a": 4.07, "c": 39.843}, "sites": [["Zn", "3a", 0, 0, 0], ["Zn", "3a", 0, 0, 0.2418], ["Zn", "3a", 0, 0, 0.4943], ["Zn", "3a", 0, 0, 0.7469], ["Te", "3a", 0, 0, 0.3077], ["Se", "3a", 0, 0, 0.061], ["Se", "3a", 0, 0, 0.5557], ["Se", "3a", 0, 0, 0.8083]], "relaxed_in": "r²SCAN+rVV10", "starting_structure": "a calculated one from the Alexandria database"}, "ground_state": {"method": "r²SCAN+rVV10", "program": "our DFT code", "energy_above_hull_meV_per_atom": 23, "magnetic_order": "none"}, "notes_on_the_results": {"notes": ["Aligned by the mean electrostatic potential, HSE06's valence-band top lies 0.25 eV below r²SCAN+rVV10's, and its conduction-band bottom 0.27 eV above r²SCAN+rVV10's, whose gap is 1.00 eV with the supercell's settings. These values leave out spin–orbit coupling, which narrows the ground state's gap by 0.27 eV. Unless it is said below, a deep level stays put while those edges move, so its depth changes by that edge's shift.", "The level (+1/0) is shallow: no deeper state of its electron was found by a search that began in PBEsol, and a hydrogen-like model with a calculated band mass of 0.14 free-electron masses binds it by roughly 0.02 eV.", "At a charge of +1, it has 1 Se at 2.40 Å and 3 Te at 2.56 Å, where Zn had 1 Se at 2.43 Å and 3 Te at 2.56 Å.", "These energies put the crystal 23 meV per atom above its competing phases of other formulas, which is within the functional's error, so it is taken as level with them, which narrows the chemical potentials' range or fixes them.", "With the Fermi level at the valence-band top, the formation energy is 3.35 eV at a charge of −1. By these runs that charge is never stable, and in a larger cell the defect may not keep it.", "With the Fermi level less than 0.61 eV above the valence-band top its energy is below zero, so it would form until it had pushed the Fermi level back."]}, "run_times": {"this_property": ["Our DFT code, r²SCAN single point, 2 runs (8 atoms): 8 s (64 k-points) and 9 s (256 k-points) on 4 vCPUs.", "Our DFT code, r²SCAN single point with band energies, 3 runs (8 atoms): from 7 s (64 k-points, bands at 3 k-points) to 22 s (64 k-points, bands at 48 k-points) on 4 vCPUs, summing to 36 s.", "Our DFT code, HSE06 single point (8 atoms, 100 k-points): 50 s on 16 vCPUs (AMD EPYC).", "Our DFT code, r²SCAN DFPT Γ-point phonons, permittivity and Born charges with their ground state (8 atoms, 128 k-points, 432-point k-mesh for the density and further k-points of its own for the field's response): 63 s on 16 vCPUs (AMD EPYC).", "pydefect, finite-size charge corrections, 11 runs: 2 to 3 s each on 4 vCPUs (AMD EPYC), summing to 27 s.", "Its runs, timed or not, include those on the perfect crystal, and any on an element, but not those behind its hull of competing phases."]}}